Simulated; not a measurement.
{"material": "amorphous Hf₄₉La₂₁Zr₁₇Al₁₃ oxynitride with 6% N", "nominal_atomic_percent": {"Al": 4.68, "Hf": 17.65, "La": 7.56, "N": 3.84, "O": 60.15, "Zr": 6.12}, "how_its_cells_were_made": "The learned potential PET-MAD-S 1.6 cooled 6 melts of about 99 atoms (starting temperature 4100 to 4500 K) at 89 to 99 K/ps, with its pressure corrected to DFT's, to 45% of their starting temperature, and then to 300 K in a few ps. VASP, in r²SCAN+rVV10 without spin, then relaxed each glass's atoms and volume at 0 K. Springs kept the hot anions from pairing. So fast a quench leaves more disorder than a real glass has, and the composition may really crystallise or unmix.", "cells": 6, "density": {"method": "The volume that VASP's r²SCAN+rVV10 gave after the learned potential's quench.", "known_error": "It was 4% from the measured density (root mean square) in 45 oxide glasses and dense films.", "g_per_cm3": 7.31}, "thermal_conductivity": {"method": "Calculated by the harmonic theory of Allen and Feldman, in r²SCAN+rVV10 without spin, by our plane-wave PAW DFT code. That relaxed each cell's atoms again at its volume, to 0.003 eV/Å, and found its force constants by perturbation theory, at 500 eV and Γ. They were interpolated to 4×4×4 wavevectors, with the long-ranged forces of the Born charges. A mode's diffusivity sums its couplings to the others by the heat flux, and we gave that sum's delta function a Gaussian's standard deviation of 1.1 to 1.2 meV, which is four spacings of the lower half of the modes. The modes have Bose–Einstein statistics, and the structure is frozen at every temperature. Anharmonicity, the long free paths of sound waves, any electrons' heat and a film's interfaces are left out.", "known_error": "It usually reads low, and it failed its check on films. For about 55 bulk oxide glasses at room temperature, it gave a median 0.8 of the measured value, and 0.65 to 1.1 for eight in ten. About a quarter of those were measured as diffusivities, which we multiplied by our own heat capacities. For 19 oxide and nitride films the median was 0.8 too, but that range was 0.5 to 1.6, and it predicted the changes between one laboratory's films no better than assuming none. In–Zn and In–Ga–Zn oxides read 0.45 to 0.75, and no oxide of Hf or Zr could be checked. Other temperatures are nearly unchecked, and the cold values can be much lower still, as Si₃N₄'s was at 100 K.", "numerical_tests": "In tests on three to fourteen oxide cells each, other k-points, a higher cutoff or HSE06 moved the value at 300 K by under 2%. Twice the atoms moved Al₂O₃'s by 2%, and SiO₂'s by −1 ± 8%. VASP's force constants, with our own sum, agreed within 3% in two cells.", "at_300_k_w_per_m_k": 0.77, "its_standard_error_over_the_cells": 0.01, "by_cell_at_300_k_w_per_m_k": {"1": 0.79, "2": 0.816, "3": 0.762, "4": 0.768, "5": 0.73, "6": 0.758}, "thermal_diffusivity_at_300_k_mm2_per_s": 0.327, "by_temperature_w_per_m_k": {"100 K": 0.381, "150 K": 0.526, "200 K": 0.635, "250 K": 0.714, "300 K": 0.77, "400 K": 0.841, "500 K": 0.88, "600 K": 0.904}}, "minimum_thermal_conductivity": {"method": "Cahill and Pohl's formula, for comparison, with the speeds of sound from Voigt's averages of VASP's r²SCAN+rVV10 elastic constants. For those a learned potential proposed how the ions follow a strain.", "known_error": "For about 75 oxides and nitrides, the value at 300 K was a median 1.0 times the measured one, and 0.7 to 1.6 for eight in ten. Such cells' Young's moduli average about a fifth under the measured ones, so the speeds are probably a tenth low.", "longitudinal_and_transverse_speeds_km_per_s": [4.84, 2.5], "at_300_k_w_per_m_k": 0.88, "at_high_temperature_w_per_m_k": 0.97}, "thermodynamics": {"method": "Our harmonic sums over the same r²SCAN+rVV10 modes of our DFT code, at constant volume.", "known_error": "They weren't checked against measurements. They leave out anharmonicity, expansion, the glass transition and the configurational entropy.", "heat_capacity_j_per_g_k": {"100 K": 0.137, "150 K": 0.204, "200 K": 0.256, "250 K": 0.294, "300 K": 0.322, "400 K": 0.358, "500 K": 0.378, "600 K": 0.391}, "vibrational_entropy_at_300_k_j_per_k_and_mole_of_atoms": 20.6, "zero_point_energy_mev_per_atom": 66.7}, "vibrations": {"method": "Our sums over the same harmonic r²SCAN+rVV10 modes and Allen–Feldman diffusivities of our DFT code, with the cells pooled. A participation ratio is 1 where all atoms share a mode's energy equally.", "known_error": "They weren't checked against measurements. In four cells of various glasses, VASP's wavenumbers agreed within about 5 cm⁻¹ (root mean square). So small a cell describes the lowest band poorly, and overstates a localised mode's participation ratio.", "columns": ["per cent of the modes", "their mean diffusivity in mm²/s", "per cent of the conductivity at 300 K", "their mean participation ratio at Γ", "per cent of the infrared intensity at Γ, by the Born charges of every cell"], "by_wavenumber_per_cm": {"0 to 50": [2.0, 0.795, 6.3, 0.17, 0.2], "50 to 100": [8.4, 0.456, 15.2, 0.22, 0.8], "100 to 150": [10.1, 0.371, 14.7, 0.26, 2.0], "150 to 200": [8.9, 0.317, 10.7, 0.33, 3.7], "200 to 250": [8.1, 0.268, 7.9, 0.37, 6.3], "250 to 300": [7.6, 0.26, 6.9, 0.36, 10.7], "300 to 350": [7.4, 0.291, 7.1, 0.36, 14.4], "350 to 400": [6.9, 0.302, 6.5, 0.34, 11.9], "400 to 450": [6.9, 0.308, 6.1, 0.34, 11.6], "450 to 500": [6.8, 0.284, 5.1, 0.31, 10.7], "500 to 550": [6.0, 0.29, 4.2, 0.3, 8.2], "550 to 600": [5.2, 0.279, 3.2, 0.29, 5.4], "600 to 650": [3.8, 0.295, 2.2, 0.25, 4.3], "650 to 700": [3.6, 0.281, 1.8, 0.26, 3.0], "700 to 750": [3.4, 0.223, 1.2, 0.2, 2.4], "750 to 800": [2.5, 0.175, 0.6, 0.14, 2.1], "800 to 850": [1.7, 0.111, 0.2, 0.09, 1.5], "850 to 900": [0.4, 0.064, 0.0, 0.06, 0.4], "900 to 950": [0.1, 0.029, 0.0, 0.02, 0.2]}}, "dielectric_response": {"method": "Perturbation theory in r²SCAN+rVV10 by our DFT code, on a shifted 2×2×2 mesh, with the ions' part from the harmonic modes at Γ. One soft mode can dominate that part in a cell, so these are medians over every cell.", "known_error": "These weren't themselves checked against measurements. In 356 oxide cells both constants were a median 2% above those of a method in VASP, whose static constant erred by about 25% against measured oxides. That one was 1.6 to 1.8 times too high for five of nine films with much La or Zr, and only 0.4 to 0.6 of the four highest measured constants, those of Nb₂O₅, SrTa₂O₆, LaLuO₃ and a bismuth borate.", "electronic_dielectric_constant": 4.27, "static_dielectric_constant": 19.7, "mean_born_charges_e": {"Al": 2.91, "Hf": 4.83, "La": 4.25, "N": -3.06, "O": -2.47, "Zr": 4.92}}, "run_times": ["r²SCAN+rVV10 relaxation, perturbation theory with a field and Allen–Feldman sums in our DFT code, 6 runs (97 to 100 atoms): 687 to 938 s each on 16 vCPUs (AMD EPYC)."]}